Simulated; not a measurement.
{"formula": "CuInTe2", "space_group": "I-42d", "property": "the elastic constants, and the bulk, shear and Young's moduli", "method": {"name": "small strains, starting from the crystal as relaxed in r²SCAN", "program": "our DFT code", "run_in": "r²SCAN", "as_run": ["Our DFT code strained the relaxed crystal, in r²SCAN."], "in_general": "The cell is strained slightly along each independent direction, its atoms are relaxed, and the elastic constants are read from the stresses, in the ground state's own method and magnetic order. The moduli are Hill's means for a dense polycrystal at 0 K. They say how a perfect crystal gives at first, and nothing of when it yields or breaks. Our DFT code, VASP or ABINIT gives the forces and stresses, and our own scripts fit the constants to them. Outside our DFT code they also relax the atoms, and they correct VASP's stress for its cutoff."}, "notes": ["Our DFT code strained the relaxed crystal, in r²SCAN."], "structure": {"cell": {"a": 6.232, "c": 12.488}, "sites": [["Cu", "4a", 0, 0, 0], ["In", "4b", 0, 0, 0.5], ["Te", "8d", 0.2164, 0.25, 0.125]], "relaxed_in": "r²SCAN", "starting_structure": "a measured one from the Crystallography Open Database"}, "values": {"bulk_modulus_in_GPa": 49, "shear_modulus_in_GPa": 22, "Young's_modulus_in_GPa": 57}, "notes_on_the_results": {"notes": ["Elastic constants in GPa (atoms relaxed under strains of about 1%, x along a and y in the plane of a and b): C₁₁ = 67.5, C₁₂ = 40.5, C₁₃ = 39.8, C₃₃ = 66.9, C₄₄ = 29.9, C₆₆ = 30.3.", "A polycrystal, by Hill's mean: bulk modulus 49.1 GPa, shear modulus 21.9 GPa, Young's modulus 57.1 GPa, Poisson's ratio 0.31."]}, "run_times": {"this_calculation": ["Our DFT code, r²SCAN relaxation in a fixed cell for the elastic constants, 4 runs (8 atoms, 11×11×11 k-mesh): from 3.6 min (6 steps) to 8.8 min (5 steps) on 16 vCPUs (Intel Xeon), summing to 27 min."]}}